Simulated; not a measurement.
{"formula": "Ca3NpN4", "space_group": "I4/mmm", "property": "Bader charges", "method": {"name": "r²SCAN, with Bader's analysis of the density", "program": "our DFT code", "known_error": "In our tests on over 100 crystals, our DFT code's and VASP's mean charges of an element differed by 0.01 e in the median, and by about 0.3 e at most, in perchlorates, where our DFT code's match a calculation with all the electrons."}, "notes": ["Sites are numbered by element in the order of the structure's list, and are given only where an element's atoms differ by 0.05 e or more.", "A Bader charge is not an oxidation state: in a salt it's usually smaller, and in an alloy it also counts how the atoms share the space.", "Our own script averages the atoms' charges, and gives any maximum of the density on a bond between two like atoms of a non-metal or metalloid to those atoms.", "The values leave out spin–orbit coupling.", "The remaining notes are on the crystal's structure and ground state.", "A partly filled 5f shell has several states in r²SCAN, and a calculation can end in one that is up to 0.1 eV per atom above the lowest, with another gap and another ranking of the magnetic orders. An order of the 5f electrons can distort a crystal far more here than it really does: in our tests it strained a cubic one by 3.5%.", "The ground state's moments on neptunium are the spins alone, without the orbital moments that spin–orbit coupling brings. The real moments on neptunium, and their order, may be quite different, or they may vanish.", "r²SCAN puts the filled 5f levels of neptunium too high and the empty ones too low, so the real gap may be much wider than r²SCAN's.", "With spin–orbit coupling a gap in r²SCAN is usually too narrow, so it needn't be nearer the real one than the gap without.", "r²SCAN can choose the wrong magnetic order, or give one to a crystal that really has none."], "structure": {"cell": {"a": 4.859, "c": 9.856}, "sites": [["Ca", "2a", 0, 0, 0], ["Ca", "4d", 0, 0.5, 0.25], ["Np", "2b", 0, 0, 0.5], ["N", "4c", 0, 0.5, 0], ["N", "4e", 0, 0, 0.3]], "relaxed_in": "r²SCAN", "starting_structure": "a calculated one, made by putting other elements into a structure from the Materials Project or the Crystallography Open Database and relaxing it with the learned potential PET-OMat"}, "values": {"mean_charges_e": {"Ca": 1.45, "Np": 2.23, "N": -1.65}, "charges_of_unlike_sites_e": {"N1": -1.72, "N2": -1.58}, "mean_basin_volumes_Å3": {"Ca": 12.1, "Np": 15.9, "N": 16.1}}, "ground_state": {"method": "r²SCAN", "program": "our DFT code", "energy_above_hull_meV_per_atom": 0, "magnetic_order": "antiferromagnetic"}, "notes_on_the_results": {"notes": ["The remaining notes are on the crystal's structure and ground state.", "The crystal's relaxation began in space group Fmm2 with 8 atoms in the primitive cell, and ended within 0.03 Å of the higher symmetry of space group I4/mmm."]}, "run_times": {"this_property": ["Our DFT code, r²SCAN single point with Bader charges (16 atoms, 216 k-points, spin-polarised): 30 s on 16 vCPUs (AMD EPYC)."]}}